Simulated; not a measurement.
{"formula": "RbYbInSe3", "space_group": "Cmcm", "property": "magnetic ground state among collinear orders", "method": {"name": "r²SCAN+rVV10", "program": "dft", "known_error": "On compounds of Ce, Yb and the actinides in our tests, it told rightly whether a magnet has a net moment or is an antiferromagnet in 29 of 41, and gave moments to 30 of 43 that have no magnetic order. Its competing phases and elements may have used any of our builds. Put on one zero, their energies agreed within 0.13 meV per atom in nine of ten, but about one magnetic run in fifty ended in another state."}, "notes": ["The moments are spins alone, and a site's is that within a sphere whose radius is about 0.4 of its atom's shortest bond.", "The values with spin–orbit coupling rest on a further run, with no atom moved and the spins started along c. All the others leave it out.", "r²SCAN binds trivalent Yb too weakly, by about 0.6 eV for each Yb atom beyond its usual error, and divalent YbCl₂ by 0.4, in our tests against measurement."], "caution": "Some of these results are doubtful; see the notes after them.", "values": {"magnetic_order": "ferromagnetic", "kind_of_order_is_decided_in_this_method": false, "net_moment_μB_per_formula_unit": 0.12, "magnetisation_T": 0.008, "site_moments_μB": {"Yb": 0.13}, "spin_polarisation_at_fermi_level_percent": -83, "with_spin_orbit": {"net_spin_moment_μB_per_formula_unit": 0.1}, "without_it_on_the_same_k_points": {"net_spin_moment_μB_per_formula_unit": 0.12}, "list_of_orders": [{"order": "parallel spins", "energy_meV_per_magnetic_atom": 0}, {"order": "no moments", "energy_meV_per_magnetic_atom": 7.9}]}, "structure": {"cell": {"a": 4.312, "b": 15.208, "c": 11.165}, "sites": [["Rb", "4c", 0, 0.2538, 0.25], ["Yb", "4a", 0, 0, 0], ["In", "4c", 0, 0.5369, 0.25], ["Se", "4c", 0, 0.933, 0.25], ["Se", "8f", 0, 0.3735, 0.5566]], "relaxed_in": "r²SCAN+rVV10", "starting_structure": "a calculated one from the Open Quantum Materials Database"}, "ground_state": {"method": "r²SCAN+rVV10", "program": "dft", "energy_above_hull_meV_per_atom": 65}, "notes_on_the_results": {"notes": ["By their coarse meshes of k-points, the list's energies can be several meV off.", "The polarisation is averaged over about 0.1 eV, and is negative since it favours the minority spin.", "The magnetic order is undecided, since no order with opposed spins was tried. The values are for parallel spins. DFT often gives a metal weak moments that the real one lacks, so this one's may not be real.", "This is the lowest state found from two collinear starts. The list's distances and energies, per Yb, are from rougher runs with fewer k-points, on the structure relaxed from parallel spins. With the full k-points, and relaxed only where that promised a gain, the best other state lies 8.2 meV per Yb higher.", "r²SCAN puts ytterbium's filled 4f states too high, which often closes a gap, and then makes its magnetic order and spin polarisation unreliable. In that functional the crystal's electrons nearly fill whole bands, so the real one may well be a semiconductor.", "Spin–orbit coupling takes the ground state's density of states at the Fermi level from 0.53 to 1.80 per eV per atom. So large a change may come from a sharp peak, and is then unreliable.", "Its moment on Yb probably comes from its 4f states lying too high, since divalent Yb has none."]}}